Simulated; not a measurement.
{"formula": "CaZn2N2", "space_group": "P-3m1", "property": "an insulator's quasiparticle gap, as photoemission measures it", "method": {"name": "G₀W₀, starting from the crystal as relaxed in r²SCAN", "program": "dft", "settings": {"start": "r²SCAN"}, "as_run": ["G₀W₀ from r²SCAN, by the DFT code, on the structure that r²SCAN relaxed in the DFT code, with the screening's full dependence on frequency and without spin–orbit coupling or phonons. G₀W₀'s gap includes the effect of the self-energy's off-diagonal terms."], "by_quantity": ["band gap, least direct gap: G₀W₀ from r²SCAN"], "in_general": "One step of many-body perturbation theory corrects a starting functional's band edges for screened exchange and correlation. Excitons, phonons and spin–orbit coupling, which usually lower absorption edges, are left out. Started from r²SCAN it averaged 0.1 eV above 24 simple solids' measured gaps, and started from HSE06 0.3, scattering by 0.2. Those tests extrapolated the basis, where this calculation takes the DFT code's correction for it, and their errors needn't hold where compact d or f levels form a band edge. None of these tests had the self-energy's off-diagonal terms. The DFT code calculates the quasiparticle levels. Our own scripts extrapolate them in k-points, apply the DFT code's correction for the incomplete basis and the effect of its off-diagonal terms, interpolate the corrections onto the crystal's denser bands, and for heavy atoms may estimate spin–orbit coupling from its effect in r²SCAN."}, "caution": "Some of these results are doubtful; see the notes after them.", "values": {"band_gap_by_G₀W₀_from_r²SCAN_in_eV": 2.04, "least_direct_gap_by_G₀W₀_from_r²SCAN_in_eV": 2.04, "excess_of_the_least_direct_gap_over_the_band_gap_by_G₀W₀_from_r²SCAN_in_eV": 0}, "structure": {"cell": {"a": 3.44, "c": 5.977}, "sites": [["Ca", "1a", 0, 0, 0], ["Zn", "2d", "1/3", "2/3", 0.3617], ["N", "2d", "1/3", "2/3", 0.7387]], "relaxed_in": "r²SCAN", "starting_structure": "a calculated one from the Materials Project"}, "notes_on_the_results": {"notes": ["G₀W₀ from r²SCAN, by the DFT code, on the structure that r²SCAN relaxed in the DFT code, with the screening's full dependence on frequency and without spin–orbit coupling or phonons. G₀W₀'s gap includes the effect of the self-energy's off-diagonal terms.", "Band gap by G₀W₀: 2.04 eV, direct, at Γ.", "In r²SCAN, G₀W₀'s two edge states lie 1.13 eV apart. With bare exact exchange in place of r²SCAN's exchange and correlation they would lie 8.5 eV apart, so screening and the bands' mixing together take back 6.5 eV. The quasiparticles' weights Z are 0.76 at the top and 0.80 at the bottom.", "Convergence: 288 k-points, with the screening and the empty bands cut off at 100 eV, give an unconverged 1.74 eV between the two states that form the edges once the basis is corrected, but before the bands mix. Extrapolating the mesh, from 144 and 288 points, changes that by +0.02 eV. The DFT code's own correction for the incomplete basis, taken from two further runs on that finer mesh, one without it and one with it and with the program's own choice of bands and screening cutoff, changes it by +0.34 eV. The self-energy's off-diagonal terms, which let the bands mix, are from one more run on that mesh, and change the gap by −0.06 eV. The numerical error is about ±0.25 eV, mostly from the basis. That error's share from the basis isn't measured for this crystal, but is taken as 40% of the correction, and at least 0.25 eV. That of the mixing isn't estimated, and is left out.", "Where r²SCAN mixes Zn's filled 3d levels into the valence top, the off-diagonal terms can undo part of that and raise the top, though no second code has checked by how much. The weights Z, the gaps between the same states and any remark on the bands' order are for the states before they mix. The compact d levels of Zn converge very slowly with the basis in GW, so where they form a band edge, the gap rests on the DFT code's correction for that basis, and may be off by a few tenths of an eV. But its accuracy isn't established for Zn, where the error may be larger. Spin–orbit coupling changes r²SCAN's gap by under 0.02 eV.", "The self-energy's off-diagonal terms, which G₀W₀ usually leaves out, are included here. They change its band gap by −0.06 eV, and that figure may be off by an amount that isn't measured for this crystal."], "on_the_method": {"caveats": ["Where r²SCAN mixes Zn's filled 3d levels into the valence top, the off-diagonal terms can undo part of that and raise the top, though no second code has checked by how much. The weights Z, the gaps between the same states and any remark on the bands' order are for the states before they mix. The compact d levels of Zn converge very slowly with the basis in GW, so where they form a band edge, the gap rests on the DFT code's correction for that basis, and may be off by a few tenths of an eV. But its accuracy isn't established for Zn, where the error may be larger.", "The self-energy's off-diagonal terms, which G₀W₀ usually leaves out, are included here. They change its band gap by −0.06 eV, and that figure may be off by an amount that isn't measured for this crystal.", "The numerical error is about ±0.25 eV, mostly from the basis. That error's share from the basis isn't measured for this crystal, but is taken as 40% of the correction, and at least 0.25 eV. That of the mixing isn't estimated, and is left out."], "uncertainty_of_the_calculation": {"band gap": "0.25 eV"}}}, "run_times": {"this_calculation": ["G₀W₀@r²SCAN quasiparticle energies with their ground state (5 atoms, 144 k-points, 161 bands, 100 eV screening cutoff): 8 s on 4 vCPUs (AMD EPYC).", "G₀W₀@r²SCAN quasiparticle energies with their ground state (5 atoms, 288 k-points, 161 bands, 100 eV screening cutoff): 9 s on 16 vCPUs (AMD EPYC).", "G₀W₀@r²SCAN quasiparticle energies without the basis correction, with their ground state (5 atoms, 288 k-points, 161 bands, 100 eV screening cutoff): 3.7 min on 4 vCPUs (Intel Xeon).", "G₀W₀@r²SCAN quasiparticle energies with the basis correction, with their ground state (5 atoms, 288 k-points, 115 bands, 100 eV screening cutoff): 4.4 min on 4 vCPUs (Intel Xeon).", "G₀W₀@r²SCAN quasiparticle energies with the basis correction and off-diagonal terms, with their ground state (5 atoms, 288 k-points, 115 bands, 100 eV screening cutoff): 64 s on 4 vCPUs (Intel Xeon).", "r²SCAN single point with band energies (5 atoms, 196 k-points, bands at 51 k-points): 3 s on 4 vCPUs (AMD EPYC).", "r²SCAN+SOC single point with band energies (5 atoms, 196 k-points, with a search for the band edges over many further k-points): 4 s on 16 vCPUs (AMD EPYC).", "Together these used 41 vCPU-minutes."]}}